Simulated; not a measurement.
{"formula": "TbRu2Ge2", "space_group": "I4/mmm", "property": "relaxed structure and formation energy", "method": {"name": "r²SCAN", "program": "our DFT code", "known_error": "On compounds of trivalent lanthanides with 4f in the core in our tests, it missed measured volumes by 1.5% and five formation enthalpies by 0.1 eV per atom on average. Its competing phases and elements may have used one too. Put on one zero, their energies agreed within 0.13 meV per atom in nine of ten, but about one magnetic run in fifty ended in another state."}, "notes": ["A learned potential took the relaxation's first steps, and DFT finished it. No distortion of lower symmetry was looked for, except any that an order of spins or orbitals brings, so the crystal may be unstable against one.", "The hull is built from a list of measured and predicted phases of these elements, in the same method. Most of those were relaxed by a learned potential and then loosely by DFT, which in a few left the potential's cell as it was.", "The states at the Fermi level are averaged over about 0.1 eV.", "The formation energy is relative to hcp Tb (taken without spin, though weak 5d moments would lower it by about 20 meV per atom), hcp Ru and diamond Ge.", "Our list of phases has no other structure of this formula, so none was compared.", "Tb is calculated as trivalent, with its 4f electrons held in the core, so their moment and levels are left out. Its PAW file is pslibrary's, regenerated with an added f projector that was set by agreement with VASP.", "Holding 4f in the core leaves false steps in formation energy from one lanthanide to the next. The energy above the hull mostly cancels these steps. A frozen 4f shell overstates the lanthanides' contraction. In our r²SCAN tests against measured cells, insulators' volumes were typically 2% too large with Pr or Nd and 1 to 2% too small with Dy to Tm, against 0.5% too large with Y, La or Lu."], "values": {"formation_energy_eV_per_atom": -0.717, "energy_above_hull_meV_per_atom": 0, "band_gap_eV": 0.0, "states_at_fermi_level_per_eV_per_atom": 0.44, "unenhanced_sommerfeld_coefficient_mJ_per_K2_per_mol_of_atoms": 1.03, "density_g_per_cm3": 9.53, "volume_Å3_per_atom": 17.64, "magnetic_order_without_4f_moments": "none", "dimensions_of_bonding": 3, "is_polar": false, "nearest_neighbours_Å": {"Ru–Ge": 2.42, "Tb–Ru": 3.24}, "neighbours": {"Tb": "8 Ru at 3.24 Å and 8 Ge at 3.26 Å [2 more Ge at 3.62 Å]", "Ru": "4 Ge at 2.42 Å, 4 Ru at 3.00 Å and 4 Tb at 3.24 Å", "Ge": "4 Ru at 2.42 Å, 1 Ge at 2.57 Å and 4 Tb at 3.26 Å [1 more Tb at 3.62 Å]"}, "lowest_mixture_of_other_formulas": [{"formula": "Tb2Ru3Ge5", "space_group": "Ibam", "share_of_atoms": 0.5, "formation_energy_eV_per_atom": -0.691, "structure_is_by_analogy": true}, {"formula": "Tb4Ru7Ge6", "space_group": "Im-3m", "share_of_atoms": 0.425, "formation_energy_eV_per_atom": -0.663, "structure_is_by_analogy": true}, {"formula": "Ru", "share_of_atoms": 0.075}], "energy_above_that_mixture_meV_per_atom": -90}, "measured": ["Measured at an unlisted temperature: a = 4.221 Å and c = 9.879 Å (Francois et al., Journal of the Less-Common Metals 113, 231, 1985; COD 1538031). The relaxed volume is 0.2% larger. In the measured cell, the relaxed fractional coordinates put every atom within 0.01 Å of its measured place.", "The measured magnetic order of its Tb atoms is antiferromagnetic, modulated in two dimensions, at 2.5 K, by neutron diffraction, on a single crystal (Kawano et al., Journal of the Physical Society of Japan, 2001). The calculation holds the 4f electrons of Tb in the core, and so leaves out their moments.", "The measured ordered moment of its Tb atoms is 9.06 μB, in a square-wave modulation, at 4 K, by neutron diffraction (Yakinthos and Roudaut, Journal de Physique, 1986). The calculation holds the 4f electrons of Tb in the core, and so leaves out their moments.", "The measured Néel temperature of its Tb atoms is 37 K, by magnetic measurements (quoted by Kawano et al., Journal of the Physical Society of Japan, 2001). The calculation holds the 4f electrons of Tb in the core, and so leaves out their moments.", "The measured direction of the moments is along c, at 4 K, by neutron diffraction (Yakinthos and Roudaut, Journal de Physique, 1986). The calculation holds the 4f electrons of Tb in the core, and so leaves out their moments.", "A real order can be non-collinear, or repeat over a longer distance than any of the few arrangements that are calculated.", "An ordered moment that is measured by neutrons includes the orbital part, and in an antiferromagnet is lowered by zero-point fluctuations of the spins, while a calculated one is the spin within a sphere.", "Measured: volume 17.60 Å³/atom (diffraction).", "Measured: volume 17.55 Å³/atom (diffraction)."], "structure": {"cell": {"a": 4.24, "c": 9.809}, "sites": [["Tb", "2a", 0, 0, 0], ["Ru", "4d", 0, 0.5, 0.25], ["Ge", "4e", 0, 0, 0.369]], "relaxed_in": "r²SCAN", "before_relaxation": {"source": "a measured one from the Crystallography Open Database", "space_group": "I4/mmm", "cell": {"a": 4.221, "c": 9.879}, "sites": [["Tb", "2a", 0, 0, 0], ["Ru", "4d", 0, 0.5, 0.25], ["Ge", "4e", 0, 0, 0.369]]}}, "notes_on_the_results": {"notes": ["The relaxed crystal is itself among the listed phases, one from the Materials Project, and the Materials Project or the COD lists a sample in its space group.", "No lower state came from starting with parallel or opposed spins."]}, "run_times": {"relaxation_and_ground_state": ["Our DFT code, r²SCAN single point, 13 runs: from 7 s (5 atoms, 432 k-points, light settings) to 23 s (10 atoms, 216 k-points, spin-polarised, light settings) on 4 vCPUs (AMD EPYC), summing to 2.7 min.", "Our DFT code, r²SCAN relaxation (5 atoms, 432 k-points, 5 steps): 15 s on 4 vCPUs (AMD EPYC).", "Our DFT code, r²SCAN single point with band energies (5 atoms, 512 k-points, bands at 210 k-points): 16 s on 4 vCPUs (AMD EPYC).", "Together these used 13 vCPU-minutes."]}}